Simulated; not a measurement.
{"formula": "Bi2MgHfO6", "space_group": "R3", "property": "refractive index and optical absorption", "method": {"name": "r²SCAN by independent particles, moved to HSE06's gap, without excitons, local fields, phonons or spin–orbit coupling", "program": "dft", "known_error": "In our tests on 54 crystals with direct gaps over 1.2 eV, it missed the refractive index measured below the gap by 3% on average, while Abbe numbers were about a quarter too high, and absorption near the edge was often only half the measured."}, "notes": ["The onsets share the error of HSE06's gap. In our tests on 56 compounds of Tl, Pb or Bi, HSE06 without spin–orbit coupling missed the measured gap by 0.5 eV on average, and was usually too wide.", "Coordinates of k are in the reciprocal axes of the conventional cell.", "The remaining notes are on the crystal's structure and ground state.", "With spin–orbit coupling a gap in r²SCAN is usually too narrow, so it needn't be nearer the real one than the gap without."], "caution": "Some of these results are doubtful; see the notes after them.", "structure": {"cell": {"a": 5.723, "c": 14.336}, "sites": [["Bi", "3a", 0, 0, 0], ["Bi", "3a", 0, 0, 0.4974], ["Mg", "3a", 0, 0, 0.7142], ["Hf", "3a", 0, 0, 0.2148], ["O", "9b", 0.0991, 0.3613, 0.7781], ["O", "9b", 0.1048, 0.7502, 0.2783]], "relaxed_in": "r²SCAN", "starting_structure": "a guess, made by putting other elements into a known structure and scaling its cell"}, "values": {"refractive_index_at_long_wavelengths": 2.25, "electronic_permittivity": 5.06, "refractive_index_at_589_nm": 2.33, "refractive_index_at_589_nm_by_polarisation": {"across c": 2.34, "along c": 2.29}, "birefringence_at_long_wavelengths": 0.042, "birefringence_at_589_nm": 0.053, "abbe_number": 22, "onset_of_direct_absorption_at_1_per_μm_eV": 4.34, "onset_above_band_gap_eV": 0.07, "onset_of_direct_absorption_at_10_per_μm_eV": 4.44, "direct_absorption_at_589_nm_per_μm": 0, "efficiency_of_an_ideal_solar_cell_0.5_μm_thick_by_direct_absorption_percent": 0.0}, "ground_state": {"method": "r²SCAN", "program": "dft", "energy_above_hull_meV_per_atom": 39, "magnetic_order": "none"}, "notes_on_the_results": {"notes": ["Every transition is moved up by 0.66 eV, which makes the least direct gap 4.34 eV, as in HSE06. The band gap in HSE06 is 4.27 eV, and without phonons nothing is absorbed between the two.", "The transition across r²SCAN's least direct gap, at the zone-boundary point k = (0, 0.5, 1), is allowed: its Kane energy 2|p|²/m is 2.13 eV, as a mean over polarisations (2.5 across c and 1.4 along c).", "Up to 11 eV, the mean ε₂, smoothed by 0.1 eV, has peaks of 5.2 at 5.3 eV, 8.2 at 7.0 eV and 7.9 at 7.5 eV.", "Spin–orbit coupling, which is left out, narrows the least direct gap by 0.47 eV, and may move the onsets by as much.", "The remaining notes are on the crystal's structure and ground state.", "Without spin–orbit coupling, a wide gap in r²SCAN of an oxide of Bi is typically within about 10% of the measured edge of absorption."]}, "run_times": {"this_property": ["HSE06 single point with band energies (10 atoms, 50 k-points, bands at 4 k-points): 20 s on 16 vCPUs (AMD EPYC).", "r²SCAN single point with independent-particle optics (10 atoms, 5×5×5 k-mesh, 86 bands, k·p interpolation between the k-points): 29 s on 4 vCPUs (AMD EPYC).", "r²SCAN single point with independent-particle optics (10 atoms, 5×5×5 k-mesh, 1 k-point for the optics, 23 empty bands): 14 s on 4 vCPUs (AMD EPYC).", "Together these used 8.2 vCPU-minutes."]}}